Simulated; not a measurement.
{"formula": "Sc5NiZn4", "space_group": "P4/mmm", "property": "electric field gradients and quadrupole couplings", "method": {"name": "r²SCAN", "program": "our DFT code", "known_error": "In our tests on 74 crystals, 83 quadrupole couplings of various elements lay typically 10% from the measured ones, and within 25% four times in five, though small ones can be far off."}, "notes": ["The gradients are for atoms at rest. Vzz is the tensor's principal value of largest size. A coupling is the size of eQVzz/h, for the isotope's tabulated quadrupole moment Q (Stone, IAEA, INDC(NDS)-0833, 2021). A site's number counts its element's sites in the structure's order.", "The gradient at Ni is less sure than the known error says. In our repeats of gradients over 0.3 × 10²¹ V/m² that passed our other checks, our DFT code's and VASP's sizes differed by over a quarter at 17 of 48 sites of Ni and 12 of 44 of Ir, against 4% of all others."], "caution": "Some of these results are doubtful; see the notes after them.", "values": {"sites": {"Sc1": {"Vzz_1e21_V_per_m2": -0.08, "asymmetry": 0.0, "Vzz_axis": "along c", "isotope": "45Sc", "quadrupole_coupling_size_MHz": 0.4, "highest_NQR_line_MHz": 0.086}, "Sc2": {"Vzz_1e21_V_per_m2": -0.12, "asymmetry": 0.0, "Vzz_axis": "along c", "isotope": "45Sc", "quadrupole_coupling_size_MHz": 0.637, "highest_NQR_line_MHz": 0.137}, "Sc3": {"Vzz_1e21_V_per_m2": 0.39, "asymmetry": 0.0, "Vzz_axis": "along c (towards a neighbouring Sc)", "isotope": "45Sc", "quadrupole_coupling_size_MHz": 2.08, "highest_NQR_line_MHz": 0.446}, "Ni": {"Vzz_1e21_V_per_m2": -0.33, "asymmetry": 0.0, "isotope": "61Ni", "quadrupole_coupling_size_MHz": 1.31, "highest_NQR_line_MHz": 0.656}, "Zn1": {"Vzz_1e21_V_per_m2": -0.1, "asymmetry": 0.0, "isotope": "67Zn", "quadrupole_coupling_size_MHz": 0.282, "highest_NQR_line_MHz": 0.085}, "Zn2": {"Vzz_1e21_V_per_m2": 0.04, "asymmetry": 0.0, "isotope": "67Zn", "quadrupole_coupling_size_MHz": 0.12, "highest_NQR_line_MHz": 0.036}}}, "structure": {"cell": {"a": 3.283, "c": 16.571}, "sites": [["Sc", "1a", 0, 0, 0], ["Sc", "2g", 0, 0, 0.2043], ["Sc", "2g", 0, 0, 0.4092], ["Ni", "1d", 0.5, 0.5, 0.5], ["Zn", "2h", 0.5, 0.5, 0.1022], ["Zn", "2h", 0.5, 0.5, 0.306]], "relaxed_in": "r²SCAN", "starting_structure": "a calculated one from the Alexandria database"}, "ground_state": {"method": "r²SCAN", "program": "our DFT code", "energy_above_hull_meV_per_atom": 3, "magnetic_order": "none"}, "notes_on_the_results": {"notes": ["At Sc1, a coarser mesh of k-points changes the gradient by 15%.", "At Sc2, a coarser mesh of k-points changes the gradient by 8%.", "At Ni, Zn1 and Zn2, a coarser mesh of k-points may change the gradient by up to a quarter, or by 0.04 × 10²¹ V/m² where it is small."]}, "run_times": {"this_property": ["Our DFT code, r²SCAN single point with electric field gradients (10 atoms, 2,352 k-points): 20 s on 16 vCPUs (AMD EPYC).", "Our DFT code, r²SCAN single point with electric field gradients (10 atoms, 1,024 k-points): 39 s on 4 vCPUs (AMD EPYC).", "Together these used 7.9 vCPU-minutes."]}}